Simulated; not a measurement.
{"formula": "CaLa12In3", "space_group": "P4/mmm", "property": "orbital make-up of the electronic states", "method": {"name": "r²SCAN, with Löwdin's projections of the states", "program": "our DFT code", "known_error": "In our tests on 61 crystals, our DFT code and VASP agreed within 0.05 eV on a centre and 1 point on a share nine times in ten, but another choice of orbitals often changes a share by 10 to 60% of itself, and typically moves a centre by 0.1 eV, or by 0.3 for an early metal's d and 0.7 for a metal's p."}, "notes": ["Our DFT code projects the states on free atoms' orbitals, made orthogonal by Löwdin's method, and our own script averages over energy, so counts and shares are approximate.", "A shell's centre is the mean energy of the middle 80% of its filled states, over all its element's atoms, and its marks are the means around their 10% and 90% points. Its count includes its share of the bonds, so a formally empty shell has one too.", "Energies are from the Fermi level, and states are counted down to −12 eV, or −17 for La 5d, In 5s and In 5p. A shell may have gaps between its marks, so its centre is a mean and needn't be a level. Weight in a distant band can pull a mark far out, and the centre too.", "Densities of states are of both spins, and are converged to about 5%, except beside narrow peaks and in dips. Those at the Fermi level are averaged over about 0.1 eV, so beside a steep edge they take in its tail.", "The rest of the states lies in shells that aren't named, such as most elements' outer s, or in no orbital, as between the atoms. Most metals' empty p shells aren't projected on, so their neighbours' counts and shares take in part of that weight.", "The empty d shell of Ca is projected on for the shares, and not for the counts.", "The d shells of Ca and La are wide enough to take in part of the neighbours' states, so their weight in the filled states and at the Fermi level can be too high.", "The f shell of La is empty in the free atom, so its count is mixed in from other states, and its weight in the filled states and at the Fermi level depends much on the projection.", "These states are calculated without spin–orbit coupling, which would split In 5p."], "caution": "The crystal's structure or ground state is in some doubt; see the notes after the results.", "values": {"filled_shells": {"La 5d": {"electrons_per_atom": 2.3, "centre_eV": -0.94, "lower_mark_eV": -2.7, "upper_mark_eV": -0.2}, "La 4f": {"electrons_per_atom": 0.1, "centre_eV": -0.67, "lower_mark_eV": -1.8, "upper_mark_eV": -0.1}, "In 5s": {"electrons_per_atom": 1.2, "centre_eV": -5.14, "lower_mark_eV": -5.5, "upper_mark_eV": -4.5}, "In 5p": {"electrons_per_atom": 2.1, "centre_eV": -1.2, "lower_mark_eV": -2.0, "upper_mark_eV": -0.4}}, "states_at_the_fermi_level_per_eV_per_atom": 1.27, "mean_states_per_eV_per_atom_in_ranges_from_the_fermi_level": {"−1.5 to 0 eV": 1.32, "−0.3 to 0 eV": 1.21, "0 to 0.3 eV": 1.29, "0 to 1.5 eV": 1.51}, "shares_at_the_fermi_level_percent": {"La 5d": 75, "In 5p": 8, "La 4f": 7, "Ca 3d": 3, "the rest": 7}, "states_at_the_fermi_level_per_eV_per_atom_of_its_element": {"Ca 3d": 0.64, "La 5d": 1.26, "La 4f": 0.12, "In 5s": 0.013, "In 5p": 0.52}}, "structure": {"cell": {"a": 5.122, "c": 20.87}, "sites": [["Ca", "1a", 0, 0, 0], ["La", "1c", 0.5, 0.5, 0], ["La", "1d", 0.5, 0.5, 0.5], ["La", "2h", 0.5, 0.5, 0.2557], ["La", "4i", 0, 0.5, 0.1381], ["La", "4i", 0, 0.5, 0.3791], ["In", "1b", 0, 0, 0.5], ["In", "2g", 0, 0, 0.2583]], "relaxed_in": "r²SCAN", "starting_structure": "a calculated one from the Alexandria database"}, "ground_state": {"method": "r²SCAN", "program": "our DFT code", "energy_above_hull_meV_per_atom": 45, "magnetic_order": "ferrimagnetic", "kind_of_order_is_decided_in_this_method": false}, "notes_on_the_results": {"notes": ["Within 1.5 eV of the Fermi level the density of states, per eV and atom and averaged over about 0.1 eV, is highest (2.15) at +1.15 eV. Within 1.5 eV of the Fermi level it is lowest (1.03) at the lower end of that range.", "The remaining notes are on the crystal's structure and ground state.", "The magnetic order is undecided, since the lowest states are too close to rank with confidence. DFT often gives a metal weak moments that the real one lacks, so this one's may not be real."]}, "run_times": {"this_property": ["Our DFT code, r²SCAN single point with density of states, 8 runs (16 atoms, 676-point k-mesh for the density of states, spin-polarised): from 3.4 min to 6.3 min (both of those: 147 k-points) on 16 vCPUs (AMD EPYC), summing to 37 min.", "Of these, the runs added for the analysis of the shells (methods run: r²SCAN) used 4.9 vCPU-hours.", "Of these, the runs added for the analysis of the Fermi level (methods run: r²SCAN) used 4.9 vCPU-hours.", "A calculation may also rest on runs that weren't added for it."]}}